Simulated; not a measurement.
{"formula": "SrLa2F8", "space_group": "Cm", "property": "spontaneous polarisation and its reversal", "method": {"name": "r²SCAN, by the Berry phase along a path from a relaxed non-polar structure, at 0 K", "program": "The DFT code, with our own scripts for that structure, the path, the branch and the barrier", "known_error": "In our tests on 22 ferroelectric phases, the polarisation at 0 K was typically 28% from the one measured at finite temperature and usually too high, by half or more in all five with barriers under 5 meV per atom. At worst it was 6.6 times the measured one in SrBi₂Ta₂O₉ and 3.5 times in Sn₂P₂S₆, or 1.9 and 2.3 times other published values, which we took up only after seeing those misses. No measurement tests the barrier or the field."}, "notes": ["The polarisation is the change from the reference, a non-polar structure halfway to the reversed crystal, on the one branch that the Berry phase follows over 6 points of a path from there to the crystal, which are interpolated and not relaxed. It is the charge that this route carries, and one that moves other atoms, or turns whole molecules, can give another size or the opposite sign.", "The components add as vectors along the cell's oblique axes, and so aren't projections.", "The reference was relaxed with its symmetry held, and is given with its own axes, origin and order of sites.", "The shifts of the crystal's sites run from the reference to the crystal, and are measured from the mean of the F atoms.", "The reference is the top of the path. Another route could be easier.", "The ideal field comes from the path's steepest slope of the energy against the polarisation, with the whole crystal turning over at once. Real crystals switch at far lower fields, by moving the walls between domains, if they don't break down first.", "References were sought only in the crystal's primitive cell. An antipolar order that needs a larger cell wasn't tried, and could lie far lower, even below the crystal.", "The remaining notes are on the crystal's structure and ground state.", "The gap of a halide in r²SCAN is typically 25 to 35% too narrow, by our tests."], "caution": "Some of these results are doubtful; see the notes after them.", "structure": {"cell": {"a": 7.289, "b": 10.835, "c": 4.458, "beta": 105.52}, "sites": [["Sr", "2a", 0, 0, 0], ["La", "4b", 0.0111, 0.3204, 0.3853], ["F", "2a", 0.3737, 0, 0.0828], ["F", "2a", 0.6507, 0, 0.6872], ["F", "4b", -0.0016, 0.2322, 0.8763], ["F", "4b", 0.1976, 0.1337, 0.4412], ["F", "4b", 0.3141, 0.3656, 0.2851]], "relaxed_in": "r²SCAN", "starting_structure": "a calculated one from the Alexandria database"}, "values": {"spontaneous_polarisation_μC_per_cm2": 15.0, "switching_barrier_upper_bound_meV_per_atom": 8.7, "polar_well_depth_upper_bound_meV_per_atom": 8.7, "ideal_switching_field_upper_bound_MV_per_cm": 9.4, "its_components_along_the_axes_μC_per_cm2": {"a": 0.9, "c": 15.2}, "quanta_between_branches_μC_per_cm2": {"a": 68.8, "c": 42.1}, "shifts_along_the_polarisation_Å": {"Sr": 0.58, "La": 0.05, "F1": 0.09, "F2": 0.01, "F3": 0.03, "F4": -0.03, "F5": -0.05}, "reference_band_gap_eV": 7.25, "reference_energy_above_the_crystal_meV_per_atom": 8.7, "reference_structure": {"space_group": "C2/m", "cell": {"a": 7.25, "b": 10.798, "c": 4.39, "beta": 104.16}, "sites": [["Sr", "2a", 0, 0, 0], ["La", "4h", 0, 0.321, 0.5], ["F", "4g", 0, 0.2326, 0], ["F", "4i", 0.3632, 0, 0.1898], ["F", "8j", 0.1884, 0.1321, 0.5746]]}}, "ground_state": {"method": "r²SCAN", "program": "dft", "energy_above_hull_meV_per_atom": 72, "magnetic_order": "none"}, "notes_on_the_results": {"notes": ["The path has a gap at every point that was calculated.", "The search went on to far references, which take a large shear, or a shift of over 1.2 Å for some atom or 0.56 Å as a root mean square. Their paths' values are printed only for comparison, since a real crystal may well not switch by so long a route.", "A far one, in space group C2/m, lies 20.0 meV per atom above the crystal. Its unrelaxed path's barrier is 319 meV per atom, and it carries 69.7 μC/cm²."]}, "run_times": {"this_property": ["r²SCAN relaxation, 4 runs (11 atoms): from 4 s (75 k-points, 6 steps) to 24 s (60 k-points, 11 steps) on 16 vCPUs (Intel Xeon), summing to 45 s.", "r²SCAN single point (11 atoms, 224 k-points): 24 s on 4 vCPUs (Intel Xeon).", "r²SCAN single point with band energies, 2 runs (11 atoms): 8 s (72 k-points, bands at 129 k-points) and 9 s (60 k-points, bands at 149 k-points) on 16 vCPUs (Intel Xeon).", "r²SCAN single point with band energies, 2 runs (11 atoms): 10 s (72 k-points, bands at 10 k-points) and 16 s (60 k-points, bands at 32 k-points) on 4 vCPUs (Intel Xeon).", "r²SCAN single point with Berry-phase polarisation, 15 runs (11 atoms, 96 k-points): 12 to 43 s each on 4 vCPUs (Intel Xeon), summing to 7.4 min.", "Together these used 49 vCPU-minutes."]}}